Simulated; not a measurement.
{"formula": "VO2Te", "space_group": "C2/m", "property": "phonon spectrum", "method": {"name": "harmonic phonons by finite displacements in r²SCAN+U", "program": "Our DFT code for the forces and phonopy 4.13 for the dynamical matrices, with our own scripts for the force constants, their interpolation and the sums", "known_error": "In our tests of r²SCAN, 11 of 136 crystals with a measured structure had an imaginary mode, and in 7 crystals whose lowest mode was at 20i to 73i cm⁻¹, VASP's lay within 9 cm⁻¹ of it. Those tests had phonopy's usual interpolation, and not this one, which hasn't been tested against measurement. It's least sure for the softest sound waves, which it can make too stiff or too soft, above all in layers, chains or molecules."}, "notes": ["The force constants are from frozen waves at 14 distinct wavevectors, on a superlattice that is at least 12 Å across.", "The electrons are smeared by 0.15 eV, which weakens any anomaly that comes from the Fermi surface.", "The zone's boundary is listed only where a wave doubles the cell.", "r²SCAN can invent an imaginary mode in a magnetic metal: in our test it gave a stable ferromagnet (hcp Co) a large one, in two programs.", "The k-points can move a metal's low modes far: in our tests a denser mesh raised one by half in one metal, and made a large imaginary one real in another.", "A negative frequency is an imaginary one.", "Wavevectors q are in the reciprocal axes of the conventional cell.", "The values leave out spin–orbit coupling.", "The remaining notes are on the crystal's structure and ground state.", "r²SCAN+U can choose the wrong magnetic order, or give one to a crystal that really has none.", "With a U, an order of the d orbitals can distort a crystal far more than it really does."], "caution": "Some of these results are doubtful; see the notes after them.", "structure": {"cell": {"a": 5.717, "b": 3.081, "c": 6.745, "beta": 108.87}, "sites": [["V", "2a", 0, 0, 0], ["O", "4i", 0.3922, 0, 0.1564], ["Te", "2d", 0, 0.5, 0.5]], "relaxed_in": "r²SCAN+U (U = 1 eV on V)", "starting_structure": "a calculated one from the Alexandria database"}, "values": {"has_imaginary_modes": true, "most_imaginary_frequency_cm-1": -106, "most_imaginary_at": "q = (3/4, 1/4, −3/4)", "highest_frequency_cm-1": 502, "optical_frequencies_at_gamma_cm-1": [94, 98, 175, 361, 366, 367, 367, 409, 483], "frequencies_at_zone_boundary_cm-1": {"q = (1/2, 1/2, 0)": [24, 98, 121, 140, 212, 222, 302, 335, 353, 371, 395, 502], "q = (1/2, 1/2, 1/2)": [25, 95, 113, 148, 164, 225, 313, 340, 343, 403, 424, 470], "q = (0, 0, 1/2)": [34, 46, 59, 61, 91, 222, 312, 369, 372, 376, 396, 469], "q = (1, 0, 0)": [80, 80, 159, 214, 225, 326, 328, 339, 350, 371, 442, 446], "q = (1, 0, 1/2)": [81, 94, 170, 210, 218, 220, 302, 341, 369, 373, 413, 489]}, "dispersion_cm-1": {"(ζ, 0, 0)": {"ζ = 0": [0, 0, 0, 94, 98, 175, 361, 366, 367, 367, 409, 483], "ζ = 1/4*": [26, 34, 79, 109, 139, 176, 339, 364, 366, 387, 410, 481], "ζ = 1/2": [40, 66, 130, 151, 171, 235, 317, 354, 367, 382, 430, 474], "ζ = 3/4*": [66, 80, 153, 195, 208, 302, 316, 337, 369, 369, 441, 454], "ζ = 1": [80, 80, 159, 214, 225, 326, 328, 339, 350, 371, 442, 446]}, "(0, ζ, 0)": {"ζ = 0": [0, 0, 0, 94, 98, 175, 361, 366, 367, 367, 409, 483], "ζ = 1/4*": [27, 54, 116, 142, 174, 182, 275, 322, 382, 389, 410, 487], "ζ = 1/2": [53, 67, 97, 188, 193, 249, 252, 307, 369, 381, 406, 493], "ζ = 2/3*": [-107, 92, 104, 135, 221, 283, 291, 326, 365, 373, 403, 480], "ζ = 3/4*": [-42, 86, 111, 126, 224, 295, 304, 317, 369, 369, 413, 477], "ζ = 1": [80, 80, 159, 214, 225, 326, 328, 339, 350, 371, 442, 446]}, "(0, 0, ζ)": {"ζ = 0": [0, 0, 0, 94, 98, 175, 361, 366, 367, 367, 409, 483], "ζ = 1/8*": [8, 12, 45, 90, 95, 175, 355, 366, 368, 374, 404, 480], "ζ = 1/4*": [17, 24, 78, 81, 84, 182, 345, 367, 370, 384, 391, 476], "ζ = 3/8*": [27, 37, 68, 70, 90, 205, 326, 368, 372, 380, 392, 471], "ζ = 1/2": [34, 46, 59, 61, 91, 222, 312, 369, 372, 376, 396, 469]}}, "density_of_states": {"bin_width_cm-1": 40, "percent_of_modes": [2, 9, 10, 8, 6, 9, 5, 7, 9, 14, 8, 3, 5], "percent_imaginary": 2.6}, "mean_frequency_cm-1": null, "zero_point_energy_meV_per_atom": null, "vibrational_entropy_J_per_K_mol_atoms": null, "isochoric_heat_capacity_J_per_K_mol_atoms": null}, "ground_state": {"method": "r²SCAN+U", "program": "our DFT code", "energy_above_hull_meV_per_atom": 334, "magnetic_order": "ferromagnetic", "kind_of_order_is_decided_in_this_method": false}, "notes_on_the_results": {"notes": ["For the interpolation, each force constant is shared among its pair's periodic images, with weights that fall as the seventh power of their distance, and the shares are then adjusted to meet Born and Huang's conditions of rotational invariance and zero stress. That leaves the modes at the superlattice's own wavevectors as they were calculated.", "The imaginary modes weren't calculated again with more k-points, although too few can make one where the bands are steep.", "There are imaginary modes at 3 of the 14 wavevectors that were calculated. The lowest calculated mode is 106i cm⁻¹ at q = (3/4, 1/4, −3/4). It has 59% of its kinetic energy on O, 24% on V and 17% on Te. O moves furthest. So the crystal, as calculated, would distort at 0 K, unless zero-point motion prevents it. Heat can make such a structure stable, which harmonic phonons can't show. The interpolation between the waves goes down to 156i cm⁻¹, which may be its own error.", "The sums over the modes don't count as values, since they need every mode to be real. With every imaginary mode, which is 2.6% of all, taken as a real one of the same size, the sums over the zone give a mean frequency of 257 cm⁻¹, a zero-point energy of 47.8 meV per atom, and at 298 K an entropy of 26.6 and a heat capacity of 21.4 J/(K·mol of atoms).", "It's calculated as a metal, without LO–TO splitting, so if the real crystal has a gap, the top of each band of modes may be too low.", "The forces are those of its calculated ferromagnetic order at 0 K.", "Its d or f orbitals are ordered, and how its modes split depends on which of their states the search found.", "The dispersion's lines are in the reciprocal axes of the conventional cell, and run from Γ up to the wave that doubles the primitive cell. A point with * is interpolated, which is least sure for the lowest branches, and can make a real mode imaginary, or an imaginary one real. A mode with * that lies below the lowest calculated one may be the interpolation's own error. Here the interpolation may well make the lowest modes too soft.", "The remaining notes are on the crystal's structure and ground state.", "The crystal's relaxation began in space group R-3m with 4 atoms in the primitive cell, and didn't keep that symmetry.", "The magnetic order is undecided, since the lowest states are too close to rank with confidence.", "The crystal comes out as a metal with its U, which suits insulators: a U favours moments, and an order of charges or orbitals that would open a gap can be missed."]}, "run_times": {"this_property": ["Our DFT code, r²SCAN+U single point, 81 runs (spin-polarised): from 38 s (4 atoms, 2,688 k-points) to 6.5 min (16 atoms, 672 k-points) on 16 vCPUs, summing to 3.8 h.", "phonopy, phonon spectrum and thermal properties from given force constants (4 atoms): 1 s on 4 vCPUs (AMD EPYC).", "phonopy, phonon spectrum and thermal properties from given force constants (4 atoms): 3 s on 1 vCPU (Intel Xeon).", "phonopy, phonon density of states from given force constants (4 atoms): 1 s on 1 vCPU (Intel Xeon).", "phonopy, phonon dispersion from given force constants (4 atoms): 1 s on 1 vCPU (Intel Xeon).", "Together these used 61 vCPU-hours."]}}